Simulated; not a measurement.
{"formula": "KNaMg2P2", "space_group": "P4mm", "property": "relaxed structure and formation energy", "method": {"name": "r²SCAN", "program": "dft", "known_error": "On compounds other than oxides and halides in our tests, it missed measured formation enthalpies by 0.06 eV per atom and volumes by 1.6% on average. Its competing phases and elements may have used any of our builds. Put on one zero, their energies agreed within 0.13 meV per atom in nine of ten, but about one magnetic run in fifty ended in another state."}, "notes": ["A learned potential took the relaxation's first steps, and DFT finished it. No distortion of lower symmetry was looked for, except any that an order of spins or orbitals brings, so the crystal may be unstable against one.", "The hull is built from a list of measured and predicted phases of these elements, in the same method. Most of those were relaxed by a learned potential and then loosely by DFT, which in a few left the potential's cell as it was.", "A label such as P1 counts that element's sites, in the structure's order.", "The formation energy is relative to bcc K, bcc Na, hcp Mg and black P (measured enthalpies usually start from red P or else from white P, which lies higher).", "Our list of phases has no other structure of this formula, so none was compared.", "The gap in r²SCAN is typically 20 to 30% too narrow, by our tests."], "structure": {"cell": {"a": 4.38, "c": 7.285}, "sites": [["K", "1a", 0, 0, 0], ["Na", "1b", 0.5, 0.5, 0.277], ["Mg", "2c", 0.5, 0, 0.6309], ["P", "1a", 0, 0, 0.4361], ["P", "1b", 0.5, 0.5, 0.8267]], "relaxed_in": "r²SCAN", "before_relaxation": {"source": "a calculated one from the Open Quantum Materials Database", "space_group": "P4mm", "cell": {"a": 4.369, "c": 7.391}, "sites": [["K", "1a", 0, 0, 0], ["Na", "1b", 0.5, 0.5, 0.285], ["Mg", "2c", 0.5, 0, 0.6294], ["P", "1a", 0, 0, 0.4327], ["P", "1b", 0.5, 0.5, 0.8241]]}}, "values": {"formation_energy_eV_per_atom": -0.772, "energy_above_hull_meV_per_atom": 20, "cohesive_energy_eV_per_atom": 2.79, "band_gap_eV": 2.02, "gap_is_direct": true, "least_direct_gap_eV": 2.02, "density_g_per_cm3": 2.05, "volume_Å3_per_atom": 23.3, "magnetic_order": "none", "dimensions_of_bonding": 3, "is_polar": true, "nearest_neighbours_Å": {"Mg–P": 2.61, "K–P": 3.18, "Na–P": 3.28}, "neighbours": {"K": "5 P (1 at 3.18 and 4 at 3.34 Å) [KP₅ square pyramid]", "Na": "5 P (1 at 3.28 and 4 at 3.31 Å) [NaP₅ square pyramid]", "Mg": "4 P at 2.61 Å [MgP₄ tetrahedron, angles 107 to 114°]", "P1": "4 Mg at 2.61 Å, 1 K at 3.18 Å and 4 Na at 3.31 Å", "P2": "4 Mg at 2.61 Å, 1 Na at 3.28 Å and 4 K at 3.34 Å"}, "shortest_distances_of_other_pairs_Å": {"Mg–Mg": 3.1, "Na–Mg": 3.38, "K–Mg": 3.47, "K–Na": 3.7}, "lowest_mixture_of_other_formulas": [{"formula": "KMgP", "space_group": "P4/nmm", "share_of_atoms": 0.5, "formation_energy_eV_per_atom": -0.813, "structure_is_from": "the Materials Project"}, {"formula": "NaMgP", "space_group": "P4/nmm", "share_of_atoms": 0.5, "formation_energy_eV_per_atom": -0.772, "structure_is_from": "our own calculations"}], "energy_above_that_mixture_meV_per_atom": 20}, "notes_on_the_results": {"notes": ["Through its 5 P, Na shares edges with 4 Na and 4 Mg, and corners with 4 Na (Na–P–Na 139°) and 12 Mg. Through its 4 P, Mg shares edges with 2 Na and 4 Mg, and corners with 6 Na and 4 Mg (Mg–P–Mg 114°). That count leaves out K.", "No moments survive from a start with parallel spins.", "The band gap is direct, at Γ. The valence bands are as high at Z, to within 0.01 eV."]}, "run_times": {"relaxation_and_ground_state": ["The learned potential PET-MAD, first guess at the structure, which DFT may not use (6 atoms): 12 s on 4 vCPUs (Intel Xeon).", "r²SCAN single point, 2 runs (6 atoms): 4 s (294 k-points) and 9 s (64 k-points, spin-polarised) on 4 vCPUs.", "r²SCAN relaxation (6 atoms, 64 k-points, 4 steps): 4 s on 4 vCPUs (AMD EPYC).", "r²SCAN single point with band energies, 3 runs (6 atoms, 64 k-points): from 4 s (bands at 11 k-points) to 12 s (bands at 64 k-points) on 4 vCPUs, summing to 20 s.", "Together these used 3.3 vCPU-minutes."]}}